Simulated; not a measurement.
{"material": "amorphous SiO₂/largely crystalline HfO₂ with an oxide layer of 75% Ca and 25% Sr", "family": "dipole layers between amorphous silica and largely crystalline hafnia", "design": {"dopant": "Sr", "codopant": "Ca", "share": 75}, "added_cations_1e14_per_cm2": {"Ca": 5.44, "Sr": 1.81}, "method": "Learned potentials made this structure. NEP89 quenched the two films, and PET-MAD relaxed them, and then, with every mass set to 25 u, melted the middle of the stack at 5000 K, held it at 3200 K for 4.5 ps, cooled it to 1400 K in 9 ps and then to 100 K, and relaxed it. r²SCAN at 500 eV (PAW, Γ point, dipole correction) then relaxed it for up to 12 steps, towards 0.12 eV/Å. Atoms tagged 0 stayed where the potentials put them, and those tagged 2 moved as one body. The undoped stacks' and crystalline oxides' values were calculated beforehand in the DFT code, with the same PAW files. A threshold shift is the vacuum step of a blank, which is the same stack with a layer of HfO₂, less this stack's.", "check_against_measurements": "This method missed its check: for six elements, differences between mean shifts were 0.32 V off, where 0.25 was allowed and predicting no change gives 0.44. That supports a large change's direction, and not its size. The other quantities are unchecked. No measured shift was compared for Ca. Measured with Sr alone, in other stacks: the most negative of five caps of unknown dose (Kirsch et al., Applied Physics Letters, 2008), whose shifts were 0.25 to 0.6 V in size (Sivasubramani et al., VLSI Symposium 2007).", "limits": "There is no silicon channel, gate metal or fixed charge, and the layer was put at the interface by hand. The potentials have no explicit long-range electrostatics. PET-MAD's energies favour large dipoles more than r²SCAN's do, so it probably exaggerates differences between layers. The slab's free faces can set its gap. The melt's height is fixed by an assumed volume for each oxide, which the added thickness mostly repeats.", "note": "This is one small glass. Its step scatters from glass to glass by 0.6 to 1.2 V, depending on the layer, so only the mean of many is a prediction. A state's shares are as the DFT code divides it among the atoms, and another division would give other shares.", "zero_of_the_shifts": "The blank only adds HfO₂ to HfO₂, which should shift nothing, yet its vacuum step lies 0.26 ± 0.05 V from that of the stack with no layer, for an unknown cause. So the zero of these shifts is unsure by about that much, and those from the blank were mostly more negative than the measured ones.", "threshold_shift_of_all_cells_V": {"mean": -0.994, "standard_error": 0.088, "cells": 128, "mean_from_the_stack_with_no_layer": -0.729}, "r2SCAN": {"vacuum_step_hafnia_less_silica_eV": 0.032, "slab_gap_eV": 4.141, "highest_filled_state_shares": {"O": 0.95, "Si": 0.0, "Hf": 0.04, "Ca": 0.0, "Sr": 0.0}, "lowest_empty_state_shares": {"O": 0.69, "Si": 0.24, "Hf": 0.01, "Ca": 0.05, "Sr": 0.01}, "threshold_shift_V": -1.887, "largest_force_left_eV_per_angstrom": 0.078, "dopants": {"Ca": {"effective_coordination_number": 4.57, "oxygen_bond_angstrom": 2.321, "share_of_its_oxygens_on_Si": 0.54, "share_of_its_oxygens_on_Hf": 0.54}, "Sr": {"effective_coordination_number": 5.74, "oxygen_bond_angstrom": 2.551, "share_of_its_oxygens_on_Si": 0.54, "share_of_its_oxygens_on_Hf": 0.46}}, "Si_O_Si_bridges": 43, "oxygens_on_one_Si": 10, "O_O_bonds": 0}, "structure_from_the_learned_potentials": {"cell_angstrom": [10.5, 10.5, 29.0], "elements": "O O O O O O O O O O Si O O Si O Si O Si Si Si O O Si O Si Si O O O O O O O O O Si Si Si Si O O O O Si Si Si Si O O O O O O Si O Si Si Si O Si Si O O O Si O O O O O O O Hf O O Hf O O O Hf Hf O Hf O Hf Hf Hf Hf O Hf O O Hf O O O Hf Hf Hf O O O O O O O O O O O O Hf Hf O Hf Hf O O O Hf O O Hf O O O O O Hf O O O O O O Hf O O Hf O O O O Hf Ca Sr O O Sr O Ca O Ca O Ca O O Ca Ca O", "tags": "0000001010011001100101110011100000010111111100110101001010111010101111111112112222111122112121221122222111122212112212111111212121221221221122221111111111111111", "positions_angstrom": [[5.554, 1.892, 6.393], [6.562, 4.452, 5.885], [10.26, 9.547, 7.831], [0.335, 1.472, 8.95], [4.855, 10.169, 7.758], [3.696, 0.195, 5.417], [6.314, 7.263, 12.278], [0.95, 10.071, 5.504], [1.254, 8.432, 12.607], [6.982, 8.707, 7.859], [5.445, 3.518, 6.688], [6.563, 6.406, 14.613], [4.003, 1.648, 12.406], [2.313, 3.588, 6.321], [0.058, 5.784, 8.096], [3.496, 7.098, 9.744], [3.151, 4.182, 17.753], [0.138, 5.9, 6.482], [1.889, 1.726, 8.553], [5.404, 6.555, 13.441], [4.656, 7.613, 8.663], [0.485, 7.174, 10.481], [7.628, 9.624, 10.589], [8.079, 3.852, 9.808], [2.177, 0.62, 5.877], [10.296, 10.442, 9.159], [9.056, 3.274, 12.214], [3.062, 0.629, 14.693], [8.548, 5.736, 11.679], [8.821, 9.131, 5.8], [3.919, 3.954, 6.23], [5.776, 3.847, 8.278], [0.394, 7.495, 6.132], [2.238, 0.575, 7.486], [6.264, 9.827, 5.617], [4.362, 1.322, 13.975], [7.304, 8.705, 6.245], [2.799, 2.227, 11.43], [0.792, 5.889, 9.506], [7.62, 10.226, 12.102], [0.588, 9.83, 10.426], [6.433, 5.808, 10.18], [3.937, 6.313, 11.074], [3.539, 5.073, 12.082], [7.601, 5.665, 6.328], [6.919, 4.729, 9.081], [7.034, 10.411, 13.651], [4.98, 2.498, 14.867], [7.612, 5.646, 7.95], [4.984, 5.021, 12.968], [9.173, 5.46, 5.881], [5.423, 0.041, 13.771], [2.057, 3.175, 7.869], [10.387, 9.056, 6.288], [7.793, 1.21, 14.186], [5.102, 0.3, 6.274], [7.338, 6.735, 11.165], [5.566, 8.991, 8.624], [2.371, 6.077, 9.102], [1.313, 8.516, 11.012], [9.111, 4.275, 11.003], [7.103, 7.134, 5.791], [4.131, 7.292, 13.962], [1.957, 2.213, 5.455], [6.882, 7.82, 15.419], [1.336, 4.87, 5.971], [6.083, 9.6, 10.044], [8.089, 8.05, 10.596], [1.394, 2.014, 12.099], [0.122, 4.702, 10.447], [2.817, 1.613, 9.88], [8.731, 10.481, 9.74], [9.282, 5.519, 16.448], [8.507, 9.757, 19.889], [8.519, 6.985, 19.992], [1.449, 7.242, 22.05], [4.851, 6.952, 19.915], [8.439, 3.987, 15.679], [8.448, 5.877, 23.526], [10.199, 4.577, 23.155], [4.951, 1.993, 22.054], [4.951, 5.874, 23.523], [10.344, 5.762, 19.407], [8.579, 4.858, 18.63], [1.452, 3.141, 18.119], [8.262, 8.376, 18.459], [6.697, 9.826, 23.152], [6.702, 4.581, 23.153], [0.077, 1.623, 17.652], [6.834, 0.681, 19.395], [6.697, 8.353, 21.761], [1.469, 4.483, 19.718], [1.448, 1.991, 22.055], [1.534, 7.019, 19.873], [1.448, 8.682, 23.576], [8.447, 0.624, 23.53], [4.991, 7.981, 18.09], [10.033, 0.516, 19.338], [10.197, 9.828, 23.154], [3.2, 3.103, 21.769], [10.199, 3.103, 21.767], [8.446, 8.683, 23.573], [4.952, 3.434, 23.58], [7.486, 9.026, 14.447], [2.842, 1.451, 17.71], [3.196, 6.834, 17.755], [5.194, 4.415, 19.259], [4.945, 0.624, 23.525], [10.199, 8.353, 21.763], [3.199, 8.354, 21.763], [1.542, 2.938, 15.928], [8.448, 7.241, 22.048], [3.344, 5.448, 19.375], [1.607, 9.159, 16.319], [4.948, 7.242, 22.049], [3.2, 4.577, 23.156], [1.414, 1.813, 19.904], [1.45, 5.873, 23.524], [6.386, 9.349, 18.617], [6.848, 5.468, 19.498], [10.453, 0.507, 14.888], [10.228, 7.339, 17.998], [1.679, 8.267, 18.164], [0.367, 4.827, 17.486], [8.45, 3.434, 23.58], [8.5, 1.822, 19.927], [10.196, 5.825, 21.568], [1.196, 9.802, 19.343], [8.449, 1.991, 22.055], [4.888, 1.392, 19.804], [1.448, 3.431, 23.583], [3.191, 0.576, 21.569], [3.336, 3.768, 11.176], [3.199, 5.826, 21.569], [10.194, 0.575, 21.57], [3.018, 0.51, 19.468], [4.948, 8.682, 23.576], [6.696, 0.576, 21.569], [1.508, 0.994, 15.978], [3.539, 9.297, 18.577], [1.446, 0.623, 23.528], [6.7, 5.826, 21.566], [6.702, 3.104, 21.766], [3.197, 9.829, 23.154], [0.292, 6.233, 12.827], [7.006, 3.561, 13.832], [10.466, 6.316, 15.039], [9.234, 9.912, 17.518], [2.312, 5.183, 15.56], [2.763, 8.458, 10.268], [2.844, 8.943, 14.239], [6.69, 6.802, 18.095], [8.634, 1.688, 16.349], [5.559, 8.304, 16.168], [9.95, 8.863, 15.586], [2.284, 5.328, 13.035], [8.217, 7.477, 16.296], [4.874, 2.679, 17.428], [9.993, 1.306, 12.797], [6.805, 1.605, 17.684]]}, "structure_after_r2SCAN": {"cell_angstrom": [10.5, 10.5, 29.0], "elements": "O O O O O O O O O O Si O O Si O Si O Si Si Si O O Si O Si Si O O O O O O O O O Si Si Si Si O O O O Si Si Si Si O O O O O O Si O Si Si Si O Si Si O O O Si O O O O O O O Hf O O Hf O O O Hf Hf O Hf O Hf Hf Hf Hf O Hf O O Hf O O O Hf Hf Hf O O O O O O O O O O O O Hf Hf O Hf Hf O O O Hf O O Hf O O O O O Hf O O O O O O Hf O O Hf O O O O Hf Ca Sr O O Sr O Ca O Ca O Ca O O Ca Ca O", "tags": "0000001010011001100101110011100000010111111100110101001010111010101111111112112222111122112121221122222111122212112212111111212121221221221122221111111111111111", "positions_angstrom": [[5.554, 1.892, 6.393], [6.562, 4.452, 5.885], [10.26, 9.547, 7.831], [0.335, 1.472, 8.95], [4.855, 10.169, 7.758], [3.696, 0.195, 5.417], [6.395, 7.284, 12.262], [0.95, 10.071, 5.504], [1.337, 8.375, 12.596], [6.982, 8.707, 7.859], [5.445, 3.518, 6.688], [6.88, 6.291, 14.494], [4.292, 1.526, 12.214], [2.313, 3.588, 6.321], [0.058, 5.784, 8.096], [3.514, 7.093, 9.738], [3.628, 4.1, 17.573], [0.138, 5.9, 6.482], [1.889, 1.726, 8.553], [5.614, 6.452, 13.443], [4.656, 7.613, 8.663], [0.502, 7.17, 10.456], [7.682, 9.585, 10.501], [8.104, 3.848, 9.774], [2.177, 0.62, 5.877], [10.296, 10.442, 9.159], [9.209, 3.228, 12.126], [3.386, 0.512, 14.478], [8.594, 5.701, 11.638], [8.821, 9.131, 5.8], [3.919, 3.954, 6.23], [5.776, 3.847, 8.278], [0.394, 7.495, 6.132], [2.238, 0.575, 7.486], [6.264, 9.827, 5.617], [4.678, 1.214, 13.784], [7.304, 8.705, 6.245], [3.047, 2.187, 11.352], [0.822, 5.89, 9.487], [7.837, 10.185, 11.984], [0.57, 9.827, 10.446], [6.452, 5.8, 10.181], [4.025, 6.316, 11.038], [3.765, 5.0, 11.986], [7.601, 5.665, 6.328], [6.919, 4.729, 9.081], [7.35, 10.318, 13.55], [5.295, 2.4, 14.658], [7.612, 5.646, 7.95], [5.22, 4.96, 12.851], [9.173, 5.46, 5.881], [5.737, -0.072, 13.638], [2.057, 3.175, 7.869], [10.387, 9.056, 6.288], [8.119, 1.106, 14.094], [5.102, 0.3, 6.274], [7.395, 6.722, 11.135], [5.566, 8.991, 8.624], [2.398, 6.069, 9.093], [1.32, 8.503, 11.007], [9.167, 4.258, 10.945], [7.103, 7.134, 5.791], [4.325, 7.061, 14.087], [1.957, 2.213, 5.455], [7.314, 7.715, 15.25], [1.336, 4.87, 5.971], [6.106, 9.584, 10.04], [8.124, 8.005, 10.481], [1.675, 2.05, 12.101], [0.183, 4.684, 10.408], [2.886, 1.578, 9.812], [8.715, 10.475, 9.614], [9.709, 5.41, 16.314], [9.02, 9.656, 19.716], [9.024, 6.891, 19.792], [1.967, 7.151, 21.85], [5.373, 6.861, 19.712], [8.906, 3.897, 15.468], [8.967, 5.785, 23.325], [10.717, 4.486, 22.954], [5.47, 1.902, 21.853], [5.47, 5.782, 23.322], [10.842, 5.704, 19.216], [9.045, 4.811, 18.394], [1.93, 3.074, 17.948], [8.752, 8.308, 18.284], [7.215, 9.734, 22.952], [7.22, 4.489, 22.952], [0.553, 1.548, 17.48], [7.321, 0.608, 19.194], [7.216, 8.262, 21.56], [1.962, 4.411, 19.54], [1.966, 1.9, 21.854], [2.04, 6.938, 19.665], [1.966, 8.591, 23.375], [8.965, 0.532, 23.329], [5.477, 7.917, 17.906], [10.527, 0.429, 19.161], [10.715, 9.736, 22.953], [3.718, 3.011, 21.568], [10.717, 3.012, 21.566], [8.964, 8.591, 23.372], [5.471, 3.342, 23.379], [7.876, 8.908, 14.242], [3.311, 1.364, 17.508], [3.687, 6.759, 17.565], [5.69, 4.344, 19.041], [5.464, 0.532, 23.324], [10.717, 8.261, 21.562], [3.717, 8.263, 21.562], [1.99, 2.871, 15.75], [8.967, 7.15, 21.847], [3.832, 5.375, 19.183], [2.037, 9.082, 16.135], [5.466, 7.15, 21.848], [3.718, 4.486, 22.955], [1.92, 1.736, 19.71], [1.968, 5.781, 23.323], [6.873, 9.28, 18.437], [7.322, 5.413, 19.298], [10.83, 0.45, 14.752], [10.711, 7.285, 17.808], [2.171, 8.198, 17.973], [0.836, 4.753, 17.32], [8.968, 3.343, 23.379], [9.006, 1.736, 19.717], [10.714, 5.733, 21.367], [1.697, 9.73, 19.145], [8.967, 1.899, 21.854], [5.387, 1.317, 19.592], [1.966, 3.34, 23.382], [3.71, 0.484, 21.368], [3.631, 3.704, 11.054], [3.717, 5.735, 21.368], [10.713, 0.484, 21.369], [3.508, 0.433, 19.27], [5.467, 8.59, 23.376], [7.214, 0.484, 21.368], [1.91, 0.943, 15.823], [4.024, 9.225, 18.379], [1.964, 0.531, 23.327], [7.219, 5.734, 21.365], [7.22, 3.013, 21.565], [3.716, 9.737, 22.953], [0.501, 6.051, 12.779], [7.298, 3.481, 13.768], [10.908, 6.248, 14.935], [9.683, 9.845, 17.32], [2.747, 5.158, 15.425], [2.767, 8.447, 10.257], [3.128, 8.837, 14.077], [7.181, 6.747, 17.887], [9.097, 1.575, 16.195], [6.02, 8.265, 15.99], [10.395, 8.769, 15.383], [2.502, 5.198, 12.925], [8.671, 7.363, 16.068], [5.325, 2.588, 17.267], [10.272, 1.311, 12.749], [7.272, 1.537, 17.49]]}, "run_times": ["melt and quench of 2 cells with the learned potential PET-MAD, 64 runs (160 atoms): 1,913 to 5,039 s each on 4 vCPUs (AMD EPYC, Intel Xeon).", "r²SCAN relaxation, 128 runs (160 atoms): 140 to 830 s each on 16 vCPUs (AMD EPYC, Intel Xeon).", "HSE06 single point, 4 runs (160 atoms): 437 to 638 s each on 16 vCPUs (AMD EPYC)."]}